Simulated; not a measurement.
{"material": "amorphous Lu₁O₁.₀₉N₀.₂₇ on 4H-SiC", "family": "amorphous insulators on GaN and silicon carbide", "design": {"channel": "4H-SiC", "host": "Lu", "guest": null, "share": 0.2, "nitrogen": 0.2}, "what": "one periodic stack of amorphous Lu₁O₁.₀₉N₀.₂₇ and 4H-SiC(0001), with two interfaces", "formula": "Lu41C120H24N13O54Si120", "method": "Quenched from the melt with the learned potential PET-MAD, and partly relaxed in r²SCAN with the channel's inner planes held. The barriers use this stack's line-up, HSE06 edges for the channel, and dielectric-dependent PBE0 edges for the vibrating glass. The channel is two mirrored halves, whose backs are capped with hydrogen and face each other across a gap.", "check_against_measurements": {"summary": "Barriers for holes were compared with 18 photoemission values from three groups, mostly of simple oxides on GaN. A change of insulator within one group's values was 0.63 eV off, against 1.03 eV for predicting no change, but among the metal oxides alone it was hardly better than predicting no change. Barriers for electrons failed the same check (1.6 eV off, no better than no change), and oxynitrides, the interface's own dipole and the other properties are unchecked.", "properties": {"barrier for holes": {"bar": "missed, with an error in a change of 0.63 eV, where 0.5 was allowed and predicting no change gives 1.03", "least_change_taken_as_resolved": "0.65 eV"}}, "failed": {"barrier for electrons": "an error in a change of 1.63 eV, against a bar of 0.50 and 1.60 for predicting no change"}}, "known_limit": "Against 12 measured cases on GaN and SiC, ten of this method's conduction edges were within about 0.8 eV, as often high as low. MgO's was about 3 eV too low, and that of an oxide of Al and Ti 1.5 eV too high. So a change in the barrier for electrons between insulators was no better than predicting none.", "caveats": ["By our own rule, a cell is partly crystallised if its cations' strongest Bragg peak is over half a perfect crystal's. Glassy ones have 0.15 to 0.4 of it, and some lie between.", "The hybrid's gaps of these glasses can miss those of real films by about 2 eV either way. Silica's is 9.9 eV against a measured 8.9 (Afanas'ev and Stesmans, 2000), and MgO's barriers on GaN are 2.3 eV for holes and 0.1 for electrons, against a measured 1.2 and 2.8 (Supardan and colleagues, 2019)."], "quench_ps": 13.8, "partly_crystallised": false, "strongest_bragg_peak_of_the_cations": 0.329, "barriers_ev": {"electrons": -0.165, "holes": 0.797}, "r2scan_gap_at_one_k_point_ev": 0.807, "largest_force_left_ev_angstrom": 0.04, "structure_from_learned_potential": {"lattice_angstrom": [[9.228, 5.328, 0.0], [-9.228, 5.328, 0.0], [0.0, 0.0, 44.824]], "sites_fractional": [["Si", 0.0012, 0.5036, 0.6124], ["Si", 0.1664, 0.8369, 0.6111], ["Si", 0.995, 0.9997, 0.6103], ["Si", 0.1614, 0.3328, 0.611], ["Si", 0.3325, 0.6697, 0.6122], ["Si", 0.3311, 0.1668, 0.6105], ["Si", 0.4972, 0.4998, 0.6132], ["Si", 0.6632, 0.8323, 0.6104], ["Si", 0.4976, 0.0021, 0.6114], ["Si", 0.6656, 0.3342, 0.6106], ["Si", 0.8331, 0.6676, 0.6129], ["Si", 0.8291, 0.1703, 0.6129], ["C", 0.1669, 0.6687, 0.5973], ["C", 0.3332, 0.0025, 0.5964], ["C", 0.1629, 0.1667, 0.5969], ["C", 0.3318, 0.501, 0.5983], ["C", 0.498, 0.8348, 0.5971], ["C", 0.499, 0.3365, 0.5973], ["C", 0.6646, 0.6649, 0.598], ["C", 0.8292, 0.002, 0.5972], ["C", 0.6639, 0.1673, 0.597], ["C", 0.8333, 0.5022, 0.5977], ["C", 0.9967, 0.8335, 0.597], ["C", 0.9967, 0.3342, 0.5973], ["Si", 0.1668, 0.6667, 0.5555], ["Si", 0.3336, 0.0007, 0.555], ["Si", 0.1665, 0.1665, 0.5551], ["Si", 0.3332, 0.5004, 0.5558], ["Si", 0.4993, 0.8336, 0.5553], ["Si", 0.4995, 0.3337, 0.5553], ["Si", 0.6663, 0.6658, 0.5557], ["Si", 0.8325, 0.0007, 0.5554], ["Si", 0.6663, 0.1666, 0.5553], ["Si", 0.8337, 0.5007, 0.5556], ["Si", 0.999, 0.8328, 0.5553], ["Si", 0.9991, 0.3334, 0.5555], ["C", 0.1667, 0.5, 0.5413], ["C", 0.3333, 0.8333, 0.5413], ["C", 0.1667, 1.0, 0.5413], ["C", 0.3333, 0.3333, 0.5413], ["C", 0.5, 0.6667, 0.5413], ["C", 0.5, 0.1667, 0.5413], ["C", 0.6667, 0.5, 0.5413], ["C", 0.8333, 0.8333, 0.5413], ["C", 0.6667, 1.0, 0.5413], ["C", 0.8333, 0.3333, 0.5413], ["C", 0.0, 0.6667, 0.5413], ["C", 0.0, 0.1667, 0.5413], ["Si", 0.1667, 0.5, 0.499], ["Si", 0.3333, 0.8333, 0.499], ["Si", 0.1667, 1.0, 0.499], ["Si", 0.3333, 0.3333, 0.499], ["Si", 0.5, 0.6667, 0.499], ["Si", 0.5, 0.1667, 0.499], ["Si", 0.6667, 0.5, 0.499], ["Si", 0.8333, 0.8333, 0.499], ["Si", 0.6667, 1.0, 0.499], ["Si", 0.8333, 0.3333, 0.499], ["Si", 0.0, 0.6667, 0.499], ["Si", 0.0, 0.1667, 0.499], ["C", 0.1667, 0.6667, 0.485], ["C", 0.3333, 0.0, 0.485], ["C", 0.1667, 0.1667, 0.485], ["C", 0.3333, 0.5, 0.485], ["C", 0.5, 0.8333, 0.485], ["C", 0.5, 0.3333, 0.485], ["C", 0.6667, 0.6667, 0.485], ["C", 0.8333, 0.0, 0.485], ["C", 0.6667, 0.1667, 0.485], ["C", 0.8333, 0.5, 0.485], ["C", 0.0, 0.8333, 0.485], ["C", 0.0, 0.3333, 0.485], ["Si", 0.1667, 0.6667, 0.4428], ["Si", 0.3333, 0.0, 0.4428], ["Si", 0.1667, 0.1667, 0.4428], ["Si", 0.3333, 0.5, 0.4428], ["Si", 0.5, 0.8333, 0.4428], ["Si", 0.5, 0.3333, 0.4428], ["Si", 0.6667, 0.6667, 0.4428], ["Si", 0.8333, 0.0, 0.4428], ["Si", 0.6667, 0.1667, 0.4428], ["Si", 0.8333, 0.5, 0.4428], ["Si", 0.0, 0.8333, 0.4428], ["Si", 0.0, 0.3333, 0.4428], ["C", 1.0, 0.5, 0.4289], ["C", 0.1667, 0.8333, 0.4289], ["C", 0.0, 0.0, 0.4289], ["C", 0.1667, 0.3333, 0.4289], ["C", 0.3333, 0.6667, 0.4289], ["C", 0.3333, 0.1667, 0.4289], ["C", 0.5, 0.5, 0.4289], ["C", 0.6667, 0.8333, 0.4289], ["C", 0.5, 1.0, 0.4289], ["C", 0.6667, 0.3333, 0.4289], ["C", 0.8333, 0.6667, 0.4289], ["C", 0.8333, 0.1667, 0.4289], ["Si", 1.0, 0.5, 0.3867], ["Si", 0.1667, 0.8333, 0.3867], ["Si", 0.0, 0.0, 0.3867], ["Si", 0.1667, 0.3333, 0.3867], ["Si", 0.3333, 0.6667, 0.3867], ["Si", 0.3333, 0.1667, 0.3867], ["Si", 0.5, 0.5, 0.3867], ["Si", 0.6667, 0.8333, 0.3867], ["Si", 0.5, 1.0, 0.3867], ["Si", 0.6667, 0.3333, 0.3867], ["Si", 0.8333, 0.6667, 0.3867], ["Si", 0.8333, 0.1667, 0.3867], ["C", 0.1667, 0.6667, 0.3726], ["C", 0.3333, 0.0, 0.3726], ["C", 0.1667, 0.1667, 0.3726], ["C", 0.3333, 0.5, 0.3726], ["C", 0.5, 0.8333, 0.3726], ["C", 0.5, 0.3333, 0.3726], ["C", 0.6667, 0.6667, 0.3726], ["C", 0.8333, 0.0, 0.3726], ["C", 0.6667, 0.1667, 0.3726], ["C", 0.8333, 0.5, 0.3726], ["C", 0.0, 0.8333, 0.3726], ["C", 0.0, 0.3333, 0.3726], ["H", 0.1667, 0.6667, 0.3487], ["H", 0.3333, 0.0, 0.3487], ["H", 0.1667, 0.1667, 0.3487], ["H", 0.3333, 0.5, 0.3487], ["H", 0.5, 0.8333, 0.3487], ["H", 0.5, 0.3333, 0.3487], ["H", 0.6667, 0.6667, 0.3487], ["H", 0.8333, 0.0, 0.3487], ["H", 0.6667, 0.1667, 0.3487], ["H", 0.8333, 0.5, 0.3487], ["H", 0.0, 0.8333, 0.3487], ["H", 0.0, 0.3333, 0.3487], ["Si", 0.9971, 0.4997, 0.9965], ["Si", 0.1647, 0.8313, 0.0006], ["Si", 0.0008, 0.0007, 0.0004], ["Si", 0.167, 0.3319, 0.9973], ["Si", 0.3345, 0.6685, 0.0002], ["Si", 0.3332, 0.1651, 0.9981], ["Si", 0.499, 0.5068, 0.0001], ["Si", 0.6693, 0.8348, 0.0023], ["Si", 0.5088, 0.0007, 0.0002], ["Si", 0.6669, 0.3351, 0.9992], ["Si", 0.8271, 0.6653, 0.0003], ["Si", 0.8349, 0.174, 0.9982], ["C", 0.1647, 0.665, 0.013], ["C", 0.3358, 0.9991, 0.0127], ["C", 0.1685, 0.1666, 0.0134], ["C", 0.331, 0.5002, 0.0137], ["C", 0.5013, 0.833, 0.0148], ["C", 0.499, 0.3355, 0.0124], ["C", 0.6655, 0.6673, 0.0153], ["C", 0.8354, 0.0058, 0.0136], ["C", 0.6692, 0.1705, 0.0137], ["C", 0.8331, 0.5005, 0.0132], ["C", 0.9982, 0.8322, 0.0138], ["C", 0.0014, 0.3362, 0.0123], ["Si", 0.1657, 0.6656, 0.0557], ["Si", 0.3337, 1.0, 0.0557], ["Si", 0.1673, 0.1671, 0.0556], ["Si", 0.3325, 0.4996, 0.0559], ["Si", 0.4998, 0.833, 0.0566], ["Si", 0.4996, 0.3337, 0.0555], ["Si", 0.6663, 0.6663, 0.0568], ["Si", 0.8342, 0.0021, 0.056], ["Si", 0.6676, 0.1677, 0.056], ["Si", 0.8336, 0.4998, 0.0557], ["Si", 0.9997, 0.8331, 0.0562], ["Si", 0.0002, 0.334, 0.0551], ["C", 0.1667, 0.5, 0.0701], ["C", 0.3333, 0.8333, 0.0701], ["C", 0.1667, 1.0, 0.0701], ["C", 0.3333, 0.3333, 0.0701], ["C", 0.5, 0.6667, 0.0701], ["C", 0.5, 0.1667, 0.0701], ["C", 0.6667, 0.5, 0.0701], ["C", 0.8333, 0.8333, 0.0701], ["C", 0.6667, 1.0, 0.0701], ["C", 0.8333, 0.3333, 0.0701], ["C", 0.0, 0.6667, 0.0701], ["C", 0.0, 0.1667, 0.0701], ["Si", 0.1667, 0.5, 0.1123], ["Si", 0.3333, 0.8333, 0.1123], ["Si", 0.1667, 1.0, 0.1123], ["Si", 0.3333, 0.3333, 0.1123], ["Si", 0.5, 0.6667, 0.1123], ["Si", 0.5, 0.1667, 0.1123], ["Si", 0.6667, 0.5, 0.1123], ["Si", 0.8333, 0.8333, 0.1123], ["Si", 0.6667, 1.0, 0.1123], ["Si", 0.8333, 0.3333, 0.1123], ["Si", 0.0, 0.6667, 0.1123], ["Si", 0.0, 0.1667, 0.1123], ["C", 0.1667, 0.6667, 0.1264], ["C", 0.3333, 0.0, 0.1264], ["C", 0.1667, 0.1667, 0.1264], ["C", 0.3333, 0.5, 0.1264], ["C", 0.5, 0.8333, 0.1264], ["C", 0.5, 0.3333, 0.1264], ["C", 0.6667, 0.6667, 0.1264], ["C", 0.8333, 0.0, 0.1264], ["C", 0.6667, 0.1667, 0.1264], ["C", 0.8333, 0.5, 0.1264], ["C", 0.0, 0.8333, 0.1264], ["C", 0.0, 0.3333, 0.1264], ["Si", 0.1667, 0.6667, 0.1685], ["Si", 0.3333, 0.0, 0.1685], ["Si", 0.1667, 0.1667, 0.1685], ["Si", 0.3333, 0.5, 0.1685], ["Si", 0.5, 0.8333, 0.1685], ["Si", 0.5, 0.3333, 0.1685], ["Si", 0.6667, 0.6667, 0.1685], ["Si", 0.8333, 0.0, 0.1685], ["Si", 0.6667, 0.1667, 0.1685], ["Si", 0.8333, 0.5, 0.1685], ["Si", 0.0, 0.8333, 0.1685], ["Si", 0.0, 0.3333, 0.1685], ["C", 1.0, 0.5, 0.1824], ["C", 0.1667, 0.8333, 0.1824], ["C", 0.0, 0.0, 0.1824], ["C", 0.1667, 0.3333, 0.1824], ["C", 0.3333, 0.6667, 0.1824], ["C", 0.3333, 0.1667, 0.1824], ["C", 0.5, 0.5, 0.1824], ["C", 0.6667, 0.8333, 0.1824], ["C", 0.5, 1.0, 0.1824], ["C", 0.6667, 0.3333, 0.1824], ["C", 0.8333, 0.6667, 0.1824], ["C", 0.8333, 0.1667, 0.1824], ["Si", 1.0, 0.5, 0.2247], ["Si", 0.1667, 0.8333, 0.2247], ["Si", 0.0, 0.0, 0.2247], ["Si", 0.1667, 0.3333, 0.2247], ["Si", 0.3333, 0.6667, 0.2247], ["Si", 0.3333, 0.1667, 0.2247], ["Si", 0.5, 0.5, 0.2247], ["Si", 0.6667, 0.8333, 0.2247], ["Si", 0.5, 1.0, 0.2247], ["Si", 0.6667, 0.3333, 0.2247], ["Si", 0.8333, 0.6667, 0.2247], ["Si", 0.8333, 0.1667, 0.2247], ["C", 0.1667, 0.6667, 0.2388], ["C", 0.3333, 0.0, 0.2388], ["C", 0.1667, 0.1667, 0.2388], ["C", 0.3333, 0.5, 0.2388], ["C", 0.5, 0.8333, 0.2388], ["C", 0.5, 0.3333, 0.2388], ["C", 0.6667, 0.6667, 0.2388], ["C", 0.8333, 0.0, 0.2388], ["C", 0.6667, 0.1667, 0.2388], ["C", 0.8333, 0.5, 0.2388], ["C", 0.0, 0.8333, 0.2388], ["C", 0.0, 0.3333, 0.2388], ["H", 0.1667, 0.6667, 0.2626], ["H", 0.3333, 0.0, 0.2626], ["H", 0.1667, 0.1667, 0.2626], ["H", 0.3333, 0.5, 0.2626], ["H", 0.5, 0.8333, 0.2626], ["H", 0.5, 0.3333, 0.2626], ["H", 0.6667, 0.6667, 0.2626], ["H", 0.8333, 0.0, 0.2626], ["H", 0.6667, 0.1667, 0.2626], ["H", 0.8333, 0.5, 0.2626], ["H", 0.0, 0.8333, 0.2626], ["H", 0.0, 0.3333, 0.2626], ["O", 0.8549, 0.7151, 0.8558], ["Lu", 0.0296, 0.8597, 0.6753], ["O", 0.6767, 0.834, 0.966], ["O", 0.4044, 0.8625, 0.7944], ["O", 0.7034, 0.4225, 0.8059], ["O", 0.0859, 0.3053, 0.8297], ["O", 0.3417, 0.6746, 0.9633], ["Lu", 0.0013, 0.3663, 0.7947], ["Lu", 0.0816, 0.1556, 0.7311], ["O", 0.6598, 0.332, 0.6467], ["Lu", 0.082, 0.9077, 0.8554], ["Lu", 0.9776, 0.5625, 0.7326], ["Lu", 0.4234, 0.8568, 0.7444], ["O", 0.9958, 0.9958, 0.9637], ["O", 0.174, 0.0861, 0.7667], ["N", 0.4782, 0.2275, 0.772], ["O", 0.6262, 0.9141, 0.8451], ["O", 0.3475, 0.6824, 0.6487], ["O", 0.8608, 0.6328, 0.7595], ["O", 0.8347, 0.6681, 0.6496], ["O", 0.9313, 0.9978, 0.8382], ["Lu", 0.0027, 0.3482, 0.6772], ["O", 0.2721, 0.9187, 0.7544], ["Lu", 0.0924, 0.1329, 0.8069], ["N", 0.3363, 0.1563, 0.9591], ["O", 0.179, 0.7637, 0.8563], ["N", 0.783, 0.187, 0.7832], ["Lu", 0.1593, 0.1556, 0.9337], ["Lu", 0.2994, 0.2704, 0.6736], ["O", 0.2098, 0.3645, 0.7061], ["Lu", 0.6809, 0.6904, 0.7525], ["N", 0.3431, 0.6297, 0.8358], ["Lu", 0.6892, 0.4875, 0.6814], ["O", 0.8294, 0.1808, 0.9606], ["N", 0.8409, 0.2595, 0.8729], ["O", 0.9064, 0.1568, 0.7091], ["N", 0.1692, 0.3279, 0.9593], ["Lu", 0.7941, 0.3209, 0.9261], ["Lu", 0.0558, 0.8647, 0.7549], ["Lu", 0.3464, 0.0399, 0.7999], ["Lu", 0.403, 0.8407, 0.8714], ["N", 0.8024, 0.3797, 0.7099], ["N", 0.8204, 0.1747, 0.6511], ["O", 0.5042, 0.5267, 0.9632], ["O", 0.4908, 0.2858, 0.695], ["O", 0.607, 0.3184, 0.9025], ["O", 0.8126, 0.6617, 0.964], ["Lu", 0.4999, 0.4119, 0.802], ["Lu", 0.2016, 0.6988, 0.8118], ["O", 0.078, 0.8304, 0.8038], ["O", 0.137, 0.4073, 0.8912], ["Lu", 0.704, 0.1383, 0.8344], ["O", 0.665, 0.3346, 0.9622], ["O", 0.3514, 0.666, 0.9025], ["O", 0.4554, 0.0129, 0.7097], ["Lu", 0.7624, 0.0337, 0.7459], ["Lu", 0.5241, 0.7067, 0.9335], ["Lu", 0.3602, 0.1268, 0.7306], ["Lu", 0.535, 0.7659, 0.8099], ["O", 0.6676, 0.6625, 0.8025], ["O", 0.6577, 0.8239, 0.6468], ["O", 0.1553, 0.3241, 0.6473], ["O", 0.5269, 0.9978, 0.9641], ["Lu", 0.7648, 0.8584, 0.8725], ["O", 0.0094, 0.5045, 0.6482], ["Lu", 0.0186, 0.4945, 0.8674], ["Lu", 0.4097, 0.1891, 0.8703], ["O", 0.4932, 0.4954, 0.6504], ["O", 0.1605, 0.8267, 0.9629], ["O", 0.5958, 0.6199, 0.8953], ["N", 0.1758, 0.8487, 0.6479], ["O", 0.1209, 0.3, 0.7681], ["Lu", 0.8149, 0.9983, 0.6739], ["O", 0.8977, 0.5399, 0.9], ["O", 0.6502, 0.6357, 0.7061], ["N", 0.9897, 0.5028, 0.957], ["Lu", 0.6283, 0.1739, 0.6809], ["N", 0.2435, 0.1142, 0.8345], ["Lu", 0.3622, 0.4992, 0.8728], ["O", 0.4926, 0.0878, 0.8398], ["Lu", 0.2749, 0.4945, 0.7449], ["O", 0.6351, 0.914, 0.7038], ["O", 0.4924, 0.0019, 0.648], ["Lu", 0.3191, 0.8348, 0.6769], ["O", 0.3392, 0.6824, 0.713], ["Lu", 0.8577, 0.6425, 0.8105], ["Lu", 0.4969, 0.3557, 0.9388], ["O", 0.9826, 0.5246, 0.8218], ["O", 0.9828, 0.9962, 0.6465], ["Lu", 0.6952, 0.5131, 0.8762], ["O", 0.1294, 0.5635, 0.7657], ["N", 0.9675, 0.0091, 0.9002], ["O", 0.0706, 0.753, 0.7106], ["O", 0.3303, 0.2977, 0.9023], ["Lu", 0.5123, 0.6884, 0.6814], ["Lu", 0.9734, 0.6807, 0.9384], ["Lu", 0.8228, 0.0019, 0.9385], ["O", 0.3362, 0.9852, 0.8958], ["Lu", 0.3532, 0.9779, 0.9421], ["O", 0.4614, 0.5159, 0.7632], ["Lu", 0.0053, 0.1953, 0.8712], ["Lu", 0.1775, 0.5026, 0.9363], ["N", 0.171, 0.0704, 0.7], ["Lu", 0.6969, 0.3197, 0.7652], ["O", 0.4983, 0.4134, 0.8502], ["O", 0.598, 0.8324, 0.7629], ["O", 0.8894, 0.9311, 0.7468], ["O", 0.6476, 0.8999, 0.9074]]}, "structure_after_r2scan": {"lattice_angstrom": [[9.228, 5.328, 0.0], [-9.228, 5.328, 0.0], [0.0, 0.0, 44.824]], "sites_fractional": [["Si", 0.0041, 0.5027, 0.6125], ["Si", 0.1684, 0.8336, 0.6123], ["Si", 0.9958, 0.997, 0.6113], ["Si", 0.166, 0.3349, 0.6121], ["Si", 0.3357, 0.6702, 0.6126], ["Si", 0.3338, 0.1647, 0.6026], ["Si", 0.4989, 0.5014, 0.6135], ["Si", 0.665, 0.8309, 0.6112], ["Si", 0.5049, 0.004, 0.6109], ["Si", 0.6705, 0.3363, 0.6107], ["Si", 0.8355, 0.6679, 0.6131], ["Si", 0.8324, 0.1702, 0.6136], ["C", 0.1695, 0.6685, 0.5976], ["C", 0.3357, 0.9994, 0.5965], ["C", 0.1655, 0.1658, 0.5979], ["C", 0.334, 0.5014, 0.5986], ["C", 0.5011, 0.8353, 0.5973], ["C", 0.5003, 0.3356, 0.5977], ["C", 0.6665, 0.6644, 0.5983], ["C", 0.8318, 0.001, 0.598], ["C", 0.6682, 0.1695, 0.5971], ["C", 0.8362, 0.503, 0.5978], ["C", 0.0007, 0.8338, 0.5978], ["C", 0.0004, 0.3334, 0.5978], ["Si", 0.1668, 0.6665, 0.5558], ["Si", 0.3337, 0.9989, 0.5542], ["Si", 0.1656, 0.1663, 0.5544], ["Si", 0.3334, 0.5011, 0.556], ["Si", 0.5003, 0.8336, 0.5554], ["Si", 0.5006, 0.3345, 0.5545], ["Si", 0.6664, 0.6661, 0.5559], ["Si", 0.8325, 1.0, 0.5558], ["Si", 0.6679, 0.1671, 0.5553], ["Si", 0.8347, 0.5009, 0.5557], ["Si", 0.9992, 0.8322, 0.5557], ["Si", 0.9998, 0.3336, 0.5558], ["C", 0.1667, 0.5, 0.5413], ["C", 0.3333, 0.8333, 0.5413], ["C", 0.1667, 1.0, 0.5413], ["C", 0.3333, 0.3333, 0.5413], ["C", 0.5, 0.6667, 0.5413], ["C", 0.5, 0.1667, 0.5413], ["C", 0.6667, 0.5, 0.5413], ["C", 0.8333, 0.8333, 0.5413], ["C", 0.6667, 1.0, 0.5413], ["C", 0.8333, 0.3333, 0.5413], ["C", 0.0, 0.6667, 0.5413], ["C", 0.0, 0.1667, 0.5413], ["Si", 0.1667, 0.5, 0.499], ["Si", 0.3333, 0.8333, 0.499], ["Si", 0.1667, 1.0, 0.499], ["Si", 0.3333, 0.3333, 0.499], ["Si", 0.5, 0.6667, 0.499], ["Si", 0.5, 0.1667, 0.499], ["Si", 0.6667, 0.5, 0.499], ["Si", 0.8333, 0.8333, 0.499], ["Si", 0.6667, 1.0, 0.499], ["Si", 0.8333, 0.3333, 0.499], ["Si", 0.0, 0.6667, 0.499], ["Si", 0.0, 0.1667, 0.499], ["C", 0.1667, 0.6667, 0.485], ["C", 0.3333, 0.0, 0.485], ["C", 0.1667, 0.1667, 0.485], ["C", 0.3333, 0.5, 0.485], ["C", 0.5, 0.8333, 0.485], ["C", 0.5, 0.3333, 0.485], ["C", 0.6667, 0.6667, 0.485], ["C", 0.8333, 0.0, 0.485], ["C", 0.6667, 0.1667, 0.485], ["C", 0.8333, 0.5, 0.485], ["C", 0.0, 0.8333, 0.485], ["C", 0.0, 0.3333, 0.485], ["Si", 0.1667, 0.6667, 0.4428], ["Si", 0.3333, 0.0, 0.4428], ["Si", 0.1667, 0.1667, 0.4428], ["Si", 0.3333, 0.5, 0.4428], ["Si", 0.5, 0.8333, 0.4428], ["Si", 0.5, 0.3333, 0.4428], ["Si", 0.6667, 0.6667, 0.4428], ["Si", 0.8333, 0.0, 0.4428], ["Si", 0.6667, 0.1667, 0.4428], ["Si", 0.8333, 0.5, 0.4428], ["Si", 0.0, 0.8333, 0.4428], ["Si", 0.0, 0.3333, 0.4428], ["C", 1.0, 0.5, 0.4289], ["C", 0.1667, 0.8333, 0.4289], ["C", 0.0, 0.0, 0.4289], ["C", 0.1667, 0.3333, 0.4289], ["C", 0.3333, 0.6667, 0.4289], ["C", 0.3333, 0.1667, 0.4289], ["C", 0.5, 0.5, 0.4289], ["C", 0.6667, 0.8333, 0.4289], ["C", 0.5, 1.0, 0.4289], ["C", 0.6667, 0.3333, 0.4289], ["C", 0.8333, 0.6667, 0.4289], ["C", 0.8333, 0.1667, 0.4289], ["Si", 1.0, 0.5, 0.3867], ["Si", 0.1667, 0.8333, 0.3867], ["Si", 0.0, 0.0, 0.3867], ["Si", 0.1667, 0.3333, 0.3867], ["Si", 0.3333, 0.6667, 0.3867], ["Si", 0.3333, 0.1667, 0.3867], ["Si", 0.5, 0.5, 0.3867], ["Si", 0.6667, 0.8333, 0.3867], ["Si", 0.5, 1.0, 0.3867], ["Si", 0.6667, 0.3333, 0.3867], ["Si", 0.8333, 0.6667, 0.3867], ["Si", 0.8333, 0.1667, 0.3867], ["C", 0.1667, 0.6667, 0.3726], ["C", 0.3333, 0.0, 0.3726], ["C", 0.1667, 0.1667, 0.3726], ["C", 0.3333, 0.5, 0.3726], ["C", 0.5, 0.8333, 0.3726], ["C", 0.5, 0.3333, 0.3726], ["C", 0.6667, 0.6667, 0.3726], ["C", 0.8333, 0.0, 0.3726], ["C", 0.6667, 0.1667, 0.3726], ["C", 0.8333, 0.5, 0.3726], ["C", 0.0, 0.8333, 0.3726], ["C", 0.0, 0.3333, 0.3726], ["H", 0.1667, 0.6667, 0.3487], ["H", 0.3333, 0.0, 0.3487], ["H", 0.1667, 0.1667, 0.3487], ["H", 0.3333, 0.5, 0.3487], ["H", 0.5, 0.8333, 0.3487], ["H", 0.5, 0.3333, 0.3487], ["H", 0.6667, 0.6667, 0.3487], ["H", 0.8333, 0.0, 0.3487], ["H", 0.6667, 0.1667, 0.3487], ["H", 0.8333, 0.5, 0.3487], ["H", 0.0, 0.8333, 0.3487], ["H", 0.0, 0.3333, 0.3487], ["Si", 0.9948, 0.4968, 0.9972], ["Si", 0.1627, 0.8291, 0.0008], ["Si", 0.998, 0.9976, 0.0012], ["Si", 0.166, 0.3309, 0.998], ["Si", 0.3338, 0.6665, 0.0005], ["Si", 0.333, 0.164, 0.9984], ["Si", 0.4983, 0.5028, 0.0007], ["Si", 0.6664, 0.8316, 0.0025], ["Si", 0.5062, 0.9986, 0.0002], ["Si", 0.6644, 0.3337, 0.999], ["Si", 0.8268, 0.6642, 0.0008], ["Si", 0.8326, 0.1697, 0.9986], ["C", 0.1637, 0.6632, 0.0131], ["C", 0.3339, 0.997, 0.0129], ["C", 0.1669, 0.1647, 0.0136], ["C", 0.3308, 0.4987, 0.0141], ["C", 0.4996, 0.8317, 0.015], ["C", 0.4981, 0.3332, 0.013], ["C", 0.6645, 0.6653, 0.0156], ["C", 0.8328, 0.0026, 0.014], ["C", 0.6674, 0.1688, 0.0135], ["C", 0.8311, 0.4984, 0.0134], ["C", 0.9974, 0.8305, 0.0143], ["C", 0.9992, 0.3332, 0.0126], ["Si", 0.1656, 0.6652, 0.0557], ["Si", 0.3334, 0.9995, 0.0557], ["Si", 0.1671, 0.1668, 0.0557], ["Si", 0.3325, 0.4994, 0.056], ["Si", 0.4995, 0.8328, 0.0566], ["Si", 0.4994, 0.3332, 0.0556], ["Si", 0.6661, 0.666, 0.0568], ["Si", 0.8335, 0.0014, 0.0562], ["Si", 0.6673, 0.1675, 0.0558], ["Si", 0.8331, 0.4993, 0.0557], ["Si", 0.9996, 0.8327, 0.0563], ["Si", 0.9997, 0.3334, 0.0552], ["C", 0.1667, 0.5, 0.0701], ["C", 0.3333, 0.8333, 0.0701], ["C", 0.1667, 1.0, 0.0701], ["C", 0.3333, 0.3333, 0.0701], ["C", 0.5, 0.6667, 0.0701], ["C", 0.5, 0.1667, 0.0701], ["C", 0.6667, 0.5, 0.0701], ["C", 0.8333, 0.8333, 0.0701], ["C", 0.6667, 1.0, 0.0701], ["C", 0.8333, 0.3333, 0.0701], ["C", 0.0, 0.6667, 0.0701], ["C", 0.0, 0.1667, 0.0701], ["Si", 0.1667, 0.5, 0.1123], ["Si", 0.3333, 0.8333, 0.1123], ["Si", 0.1667, 1.0, 0.1123], ["Si", 0.3333, 0.3333, 0.1123], ["Si", 0.5, 0.6667, 0.1123], ["Si", 0.5, 0.1667, 0.1123], ["Si", 0.6667, 0.5, 0.1123], ["Si", 0.8333, 0.8333, 0.1123], ["Si", 0.6667, 1.0, 0.1123], ["Si", 0.8333, 0.3333, 0.1123], ["Si", 0.0, 0.6667, 0.1123], ["Si", 0.0, 0.1667, 0.1123], ["C", 0.1667, 0.6667, 0.1264], ["C", 0.3333, 0.0, 0.1264], ["C", 0.1667, 0.1667, 0.1264], ["C", 0.3333, 0.5, 0.1264], ["C", 0.5, 0.8333, 0.1264], ["C", 0.5, 0.3333, 0.1264], ["C", 0.6667, 0.6667, 0.1264], ["C", 0.8333, 0.0, 0.1264], ["C", 0.6667, 0.1667, 0.1264], ["C", 0.8333, 0.5, 0.1264], ["C", 0.0, 0.8333, 0.1264], ["C", 0.0, 0.3333, 0.1264], ["Si", 0.1667, 0.6667, 0.1685], ["Si", 0.3333, 0.0, 0.1685], ["Si", 0.1667, 0.1667, 0.1685], ["Si", 0.3333, 0.5, 0.1685], ["Si", 0.5, 0.8333, 0.1685], ["Si", 0.5, 0.3333, 0.1685], ["Si", 0.6667, 0.6667, 0.1685], ["Si", 0.8333, 0.0, 0.1685], ["Si", 0.6667, 0.1667, 0.1685], ["Si", 0.8333, 0.5, 0.1685], ["Si", 0.0, 0.8333, 0.1685], ["Si", 0.0, 0.3333, 0.1685], ["C", 1.0, 0.5, 0.1824], ["C", 0.1667, 0.8333, 0.1824], ["C", 0.0, 0.0, 0.1824], ["C", 0.1667, 0.3333, 0.1824], ["C", 0.3333, 0.6667, 0.1824], ["C", 0.3333, 0.1667, 0.1824], ["C", 0.5, 0.5, 0.1824], ["C", 0.6667, 0.8333, 0.1824], ["C", 0.5, 1.0, 0.1824], ["C", 0.6667, 0.3333, 0.1824], ["C", 0.8333, 0.6667, 0.1824], ["C", 0.8333, 0.1667, 0.1824], ["Si", 1.0, 0.5, 0.2247], ["Si", 0.1667, 0.8333, 0.2247], ["Si", 0.0, 0.0, 0.2247], ["Si", 0.1667, 0.3333, 0.2247], ["Si", 0.3333, 0.6667, 0.2247], ["Si", 0.3333, 0.1667, 0.2247], ["Si", 0.5, 0.5, 0.2247], ["Si", 0.6667, 0.8333, 0.2247], ["Si", 0.5, 1.0, 0.2247], ["Si", 0.6667, 0.3333, 0.2247], ["Si", 0.8333, 0.6667, 0.2247], ["Si", 0.8333, 0.1667, 0.2247], ["C", 0.1667, 0.6667, 0.2388], ["C", 0.3333, 0.0, 0.2388], ["C", 0.1667, 0.1667, 0.2388], ["C", 0.3333, 0.5, 0.2388], ["C", 0.5, 0.8333, 0.2388], ["C", 0.5, 0.3333, 0.2388], ["C", 0.6667, 0.6667, 0.2388], ["C", 0.8333, 0.0, 0.2388], ["C", 0.6667, 0.1667, 0.2388], ["C", 0.8333, 0.5, 0.2388], ["C", 0.0, 0.8333, 0.2388], ["C", 0.0, 0.3333, 0.2388], ["H", 0.1667, 0.6667, 0.2626], ["H", 0.3333, 0.0, 0.2626], ["H", 0.1667, 0.1667, 0.2626], ["H", 0.3333, 0.5, 0.2626], ["H", 0.5, 0.8333, 0.2626], ["H", 0.5, 0.3333, 0.2626], ["H", 0.6667, 0.6667, 0.2626], ["H", 0.8333, 0.0, 0.2626], ["H", 0.6667, 0.1667, 0.2626], ["H", 0.8333, 0.5, 0.2626], ["H", 0.0, 0.8333, 0.2626], ["H", 0.0, 0.3333, 0.2626], ["O", 0.8573, 0.71, 0.8593], ["Lu", 0.0406, 0.8641, 0.6758], ["O", 0.6699, 0.8288, 0.9663], ["O", 0.3936, 0.8426, 0.7934], ["O", 0.6939, 0.4275, 0.8248], ["O", 0.1266, 0.2845, 0.8328], ["O", 0.3402, 0.6693, 0.9636], ["Lu", 0.0281, 0.3517, 0.7996], ["Lu", 0.1008, 0.1543, 0.7327], ["O", 0.6628, 0.3416, 0.6466], ["Lu", 0.0916, 0.8845, 0.8705], ["Lu", 0.9537, 0.5413, 0.736], ["Lu", 0.4479, 0.8588, 0.7431], ["O", 0.9905, 0.9912, 0.9648], ["O", 0.1965, 0.0862, 0.7696], ["N", 0.4949, 0.2362, 0.7782], ["O", 0.5934, 0.8666, 0.8477], ["O", 0.3544, 0.6843, 0.6492], ["O", 0.805, 0.5539, 0.7657], ["O", 0.8417, 0.6747, 0.6499], ["O", 0.884, 0.0114, 0.8388], ["Lu", 0.0027, 0.3485, 0.6779], ["O", 0.2929, 0.9217, 0.7508], ["Lu", 0.0759, 0.0885, 0.8095], ["N", 0.3371, 0.1565, 0.9595], ["O", 0.1516, 0.7248, 0.8574], ["N", 0.8054, 0.1844, 0.7895], ["Lu", 0.1563, 0.1508, 0.9361], ["Lu", 0.3134, 0.2757, 0.676], ["O", 0.2343, 0.3624, 0.7077], ["Lu", 0.6895, 0.694, 0.754], ["N", 0.32, 0.6092, 0.8361], ["Lu", 0.7151, 0.5007, 0.6826], ["O", 0.8257, 0.1715, 0.9609], ["N", 0.8399, 0.2362, 0.8746], ["O", 0.922, 0.15, 0.7106], ["N", 0.1691, 0.3281, 0.96], ["Lu", 0.7868, 0.3092, 0.9273], ["Lu", 0.0781, 0.8706, 0.7524], ["Lu", 0.3486, 0.0268, 0.8008], ["Lu", 0.3825, 0.8075, 0.8696], ["N", 0.8311, 0.3819, 0.7042], ["N", 0.8249, 0.1743, 0.6519], ["O", 0.504, 0.5176, 0.964], ["O", 0.5088, 0.293, 0.6956], ["O", 0.5939, 0.2917, 0.901], ["O", 0.8161, 0.6628, 0.9645], ["Lu", 0.4963, 0.419, 0.8036], ["Lu", 0.1854, 0.6807, 0.8101], ["O", 0.0728, 0.801, 0.7967], ["O", 0.1243, 0.3977, 0.8929], ["Lu", 0.7117, 0.0964, 0.8377], ["O", 0.659, 0.3342, 0.9619], ["O", 0.3475, 0.6538, 0.9029], ["O", 0.4916, 0.0269, 0.7107], ["Lu", 0.7864, 0.0452, 0.7503], ["Lu", 0.5201, 0.6903, 0.9337], ["Lu", 0.3957, 0.1409, 0.7328], ["Lu", 0.514, 0.7381, 0.8089], ["O", 0.6747, 0.6619, 0.8047], ["O", 0.6596, 0.8216, 0.6477], ["O", 0.1655, 0.3209, 0.6483], ["O", 0.5204, 0.9952, 0.9639], ["Lu", 0.7629, 0.8442, 0.872], ["O", 0.0137, 0.5031, 0.6481], ["Lu", 0.0023, 0.4748, 0.8679], ["Lu", 0.4001, 0.1684, 0.8689], ["O", 0.4948, 0.4923, 0.6506], ["O", 0.1557, 0.8232, 0.9631], ["O", 0.5697, 0.5681, 0.8991], ["N", 0.1884, 0.8499, 0.6494], ["O", 0.137, 0.2979, 0.7683], ["Lu", 0.8168, 0.9966, 0.6748], ["O", 0.8815, 0.5194, 0.9004], ["O", 0.6358, 0.6119, 0.7096], ["N", 0.9845, 0.4968, 0.9579], ["Lu", 0.6448, 0.1888, 0.6802], ["N", 0.21, 0.0493, 0.8384], ["Lu", 0.339, 0.4731, 0.8723], ["O", 0.4954, 0.07, 0.8402], ["Lu", 0.2729, 0.4974, 0.7452], ["O", 0.6447, 0.8897, 0.707], ["O", 0.505, 0.0111, 0.6475], ["Lu", 0.348, 0.85, 0.6757], ["O", 0.3437, 0.6842, 0.7127], ["Lu", 0.863, 0.6457, 0.8138], ["Lu", 0.4939, 0.3565, 0.9354], ["O", 0.9671, 0.4968, 0.8202], ["O", 0.9886, 0.9962, 0.6479], ["Lu", 0.6813, 0.4853, 0.8729], ["O", 0.1194, 0.5469, 0.7665], ["N", 0.971, 0.9856, 0.9006], ["O", 0.9848, 0.7241, 0.7139], ["O", 0.3084, 0.2694, 0.901], ["Lu", 0.5167, 0.6787, 0.6824], ["Lu", 0.9679, 0.671, 0.9381], ["Lu", 0.8195, 0.9908, 0.9385], ["O", 0.3004, 0.9564, 0.8953], ["Lu", 0.3468, 0.9745, 0.9417], ["O", 0.4578, 0.5498, 0.7694], ["Lu", 0.0117, 0.1795, 0.8731], ["Lu", 0.1724, 0.499, 0.9371], ["N", 0.1943, 0.0657, 0.7025], ["Lu", 0.7176, 0.3306, 0.7855], ["O", 0.4592, 0.3837, 0.8496], ["O", 0.62, 0.8489, 0.7665], ["O", 0.9073, 0.935, 0.754], ["O", 0.6518, 0.8778, 0.9077]]}, "definitions": "The barrier for holes is the channel's valence edge less the insulator's, and that for electrons is the insulator's conduction edge less the channel's. By our own rule, the glass's valence edge passes over one filled level for every 20 anions, which in oxides usually puts it 0.2 to 0.7 eV under the highest, and with nitrogen can put it further. Its conduction edge passes over up to as many empty levels that are spread over fewer than ten atoms.", "run_times": ["r²SCAN and HSE06 on the channel's crystal (8 atoms): 8 s on 16 vCPUs (Intel Xeon).", "melt, quench and vibrations of the glass with PET-MAD, 6 runs (104 atoms): 1,142 to 2,724 s each on 4 vCPUs (AMD EPYC, Intel Xeon).", "r²SCAN relaxation of the glass in the DFT code, 6 runs (104 atoms): 261 to 567 s each on 16 vCPUs (AMD EPYC, Intel Xeon).", "levels of the glass in the DFT code, once with HSE06 and twice with dielectric-dependent PBE0, 6 runs (104 atoms): 663 to 1,160 s each on 16 vCPUs (AMD EPYC, Intel Xeon).", "melt and quench of the insulator on the channel with PET-MAD, 10 runs (276 atoms): 730 to 1,706 s each on 16 vCPUs (AMD EPYC, Intel Xeon).", "r²SCAN relaxation of the stack in the DFT code, 10 runs (372 atoms): 313 to 603 s each on 16 vCPUs (AMD EPYC, Intel Xeon)."]}